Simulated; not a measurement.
{"formula": "IrAs3O9", "space_group": "P-1", "property": "Mössbauer parameters", "of": {"nucleus": "193Ir"}, "method": {"name": "r²SCAN", "program": "dft", "known_error": "These runs use's own PAW data, which differ from the ground state's."}, "notes": ["Spin–orbit coupling is left out, which can move the gradients at and beside Ir. In our tests it moved some heavy elements' by next to nothing, and Bi's in Bi₂Se₃ by over half.", "The remaining notes are on the crystal's structure and ground state.", "In our tests on compounds of Rh, Ir, Pd, Pt or Au with oxygen or a halogen, the gap in r²SCAN was typically 30 to 50% narrower than HSE06's, which may itself be too wide.", "With spin–orbit coupling a gap in r²SCAN is usually too narrow, so it needn't be nearer the real one than the gap without."], "values": {"sites": {"Ir1": {"isomer_shift_mm_per_s": -2.41, "quadrupole_splitting_mm_per_s": -1.47, "Vzz_1e21_V_per_m2": -9.0, "asymmetry": 0.61, "Vzz_axis": "at 16° to its shortest bond (to O)"}, "Ir2": {"isomer_shift_mm_per_s": -2.45, "quadrupole_splitting_mm_per_s": 1.33, "Vzz_1e21_V_per_m2": 8.19, "asymmetry": 0.58, "Vzz_axis": "at 80° to its shortest bond (to O)"}}, "mean_isomer_shift_mm_per_s": -2.43}, "structure": {"cell": {"a": 5.227, "b": 7.507, "c": 10.478, "alpha": 96.95, "beta": 93.08, "gamma": 92.76}, "sites": [["Ir", "1a", 0, 0, 0], ["Ir", "1g", 0, 0.5, 0.5], ["As", "2i", 0.2212, 0.3113, 0.2286], ["As", "2i", 0.4679, 0.036, 0.8201], ["As", "2i", 0.4982, 0.3387, 0.6356], ["O", "2i", 0.0715, 0.2596, 0.0845], ["O", "2i", 0.079, 0.2932, 0.3651], ["O", "2i", 0.1594, 0.069, 0.8384], ["O", "2i", 0.1834, 0.3643, 0.6313], ["O", "2i", 0.3262, 0.8846, 0.057], ["O", "2i", 0.3374, 0.6485, 0.4953], ["O", "2i", 0.3541, 0.5286, 0.2276], ["O", "2i", 0.4522, 0.8733, 0.3198], ["O", "2i", 0.4988, 0.1891, 0.2342]], "relaxed_in": "r²SCAN", "starting_structure": "a guess, made by putting other elements into another crystal's structure, and relaxing or resizing it with learned potentials"}, "ground_state": {"method": "r²SCAN", "program": "dft", "energy_above_hull_meV_per_atom": 77, "magnetic_order": "none"}, "notes_on_the_results": {"notes": ["The parameters are for atoms at rest. Velocities are for the γ ray of 73 keV. The splitting has the sign of eQVzz, for the ground level's tabulated quadrupole moment Q of +751 mb (Stone, IAEA, INDC(NDS)-0833, 2021). A site's number counts its element's sites in the structure's order.", "By Löwdin's projections in the DFT code, Ir1's d orbitals hold 7.25 electrons, and dxy + dx²−y² − (dxz + dyz)/2 − dz² is −0.04, with z along the axis of Vzz; Ir2's d orbitals hold 7.23 electrons, and dxy + dx²−y² − (dxz + dyz)/2 − dz² is −0.05, with z along the axis of Vzz. These counts move charge from anions to cations, so they compare only between sites with like neighbours, and to about 0.03 electron. A positive imbalance makes Vzz more positive, but uneven p orbitals, which aren't counted, often outweigh it.", "The isomer shift is against Ir metal, from the density at the nucleus by a straight line that is fitted to the measured shifts of 7 sites. So few sites make the known error itself unsure, and five of them are complex ions, which we calculated in salts of our own choice."]}, "run_times": {"this_property": ["r²SCAN single point with electric field gradients (26 atoms, 105 k-points): 54 s on 4 vCPUs (Intel Xeon).", "r²SCAN single point (26 atoms, 105 k-points): 23 s on 16 vCPUs (AMD EPYC).", "Together these used 9.7 vCPU-minutes."]}}